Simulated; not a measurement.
{"series": "The ions of RuL2 (L neutral), in the gas", "what_changes": "the ligand L", "about": "These values are gathered from the members' own records, and the series may have further members that aren't given here. A pair of members is compared in the methods that have both. The methods disagree on it if two put it in opposite orders, each by more than any stated margin, and it's otherwise too close to tell if one is within that margin. Signs are counted likewise. A percentage is null where the mean size is within the margin. Agreement between methods doesn't show that they're right.", "quantities": [{"quantity": "the vertical ionisation energy, in eV", "methods_and_checks": ["Single points in PySCF, in a triple-zeta basis with diffuse functions (quadruple zeta for CCSD(T)), on ωB97X-D3(BJ) structures, with a shared spin–orbit shift and, unless the value is vertical, zero-point energy. A member may never have been made. The check that follows covers only the members that are marked as within it. On 24 measured vertical ionisation energies of transition metals' compounds (d⁰ and d¹⁰ halides and oxides, metallocenes and two carbonyls), ωB97M-V is off by a mean of 0.22 eV (2.3%), which passes the limit of 5% that was set beforehand, as do its trends."], "members": [{"member": "Ru(C6H6)2 (L = C6H6, benzene)", "ωB97M-V": 6.37, "PBE0-D3(BJ)": 6.33, "r²SCAN-D4": 6.34, "B2GP-PLYP-D3(BJ)": 6.62}, {"member": "Ru(CO)2 (L = CO, carbonyl)", "ωB97M-V": 7.45, "PBE0-D3(BJ)": 7.56, "r²SCAN-D4": 7.63, "B2GP-PLYP-D3(BJ)": 7.89, "CCSD(T)": 7.74}, {"member": "Ru(PF3)2 (L = PF3, trifluorophosphine)", "note": "The methods disagree on the spin of Ru(PF3)2: the singlet is lower in r²SCAN-D4 and B2GP-PLYP-D3(BJ), by up to 0.31 eV. The relaxed Ru(PF3)2 is taken as the triplet in every method.", "ωB97M-V": 7.7, "PBE0-D3(BJ)": 7.79, "r²SCAN-D4": 7.74, "B2GP-PLYP-D3(BJ)": 7.89}], "agreement": {"margin": 0.05, "all methods": {"on_each_member's_sign": {"agree": 3, "disagree": 0}, "on_each_pair's_order": {"agree": 2, "disagree": 0, "too_close_to_tell": 1}}, "PBE0-D3(BJ) against ωB97M-V": {"on_each_member's_sign": {"agree": 3, "disagree": 0}, "on_each_pair's_order": {"agree": 3, "disagree": 0}, "mean_difference": 0.0533, "mean_absolute_difference_as_percent_of_the_mean_size": 1.1, "mean_absolute_difference_in_changes_between_members_as_percent_of_their_mean_size": 11.3}, "r²SCAN-D4 against ωB97M-V": {"on_each_member's_sign": {"agree": 3, "disagree": 0}, "on_each_pair's_order": {"agree": 3, "disagree": 0}, "mean_difference": 0.0633, "mean_absolute_difference_as_percent_of_the_mean_size": 1.2, "mean_absolute_difference_in_changes_between_members_as_percent_of_their_mean_size": 15.8}, "B2GP-PLYP-D3(BJ) against ωB97M-V": {"on_each_member's_sign": {"agree": 3, "disagree": 0}, "on_each_pair's_order": {"agree": 2, "disagree": 0, "too_close_to_tell": 1}, "mean_difference": 0.293, "mean_absolute_difference_as_percent_of_the_mean_size": 4.1, "mean_absolute_difference_in_changes_between_members_as_percent_of_their_mean_size": 18.8}}}, {"quantity": "the adiabatic ionisation energy, in eV", "methods_and_checks": ["Single points in PySCF, in a triple-zeta basis with diffuse functions (quadruple zeta for CCSD(T)), on ωB97X-D3(BJ) structures, with a shared spin–orbit shift and, unless the value is vertical, zero-point energy. A member may never have been made. Each ion has the lowest form that any start reached. Other isomers weren't searched for, and may lie lower. The check that follows covers only the members that are marked as within it. On 23 measured adiabatic ionisation energies of transition metals' compounds (small oxides, carbonyls, Cp compounds and three monofluorides), ωB97M-V is off by a mean of 0.22 eV (2.9%), which passes the limit of 5% that was set beforehand, as do its trends."], "members": [{"member": "Ru(C6H6)2 (L = C6H6, benzene)", "ωB97M-V": 5.31, "PBE0-D3(BJ)": 5.4, "r²SCAN-D4": 5.46, "B2GP-PLYP-D3(BJ)": 5.69}, {"member": "Ru(CO)2 (L = CO, carbonyl)", "note": "ωB97M-V is 0.42 eV from CCSD(T) for this value, so the main value is unsure.", "ωB97M-V": 7.21, "PBE0-D3(BJ)": 7.44, "r²SCAN-D4": 7.6, "B2GP-PLYP-D3(BJ)": 7.82, "CCSD(T)": 7.63}, {"member": "Ru(PF3)2 (L = PF3, trifluorophosphine)", "note": "The methods disagree on the spin of Ru(PF3)2: the singlet is lower in r²SCAN-D4 and B2GP-PLYP-D3(BJ), by up to 0.31 eV. The relaxed Ru(PF3)2 is taken as the triplet in every method.", "ωB97M-V": 7.13, "PBE0-D3(BJ)": 7.17, "r²SCAN-D4": 7.17, "B2GP-PLYP-D3(BJ)": 7.22}], "agreement": {"margin": 0.05, "all methods": {"on_each_member's_sign": {"agree": 3, "disagree": 0}, "on_each_pair's_order": {"agree": 3, "disagree": 0}}, "PBE0-D3(BJ) against ωB97M-V": {"on_each_member's_sign": {"agree": 3, "disagree": 0}, "on_each_pair's_order": {"agree": 3, "disagree": 0}, "mean_difference": 0.12, "mean_absolute_difference_as_percent_of_the_mean_size": 1.8, "mean_absolute_difference_in_changes_between_members_as_percent_of_their_mean_size": 10.0}, "r²SCAN-D4 against ωB97M-V": {"on_each_member's_sign": {"agree": 3, "disagree": 0}, "on_each_pair's_order": {"agree": 3, "disagree": 0}, "mean_difference": 0.193, "mean_absolute_difference_as_percent_of_the_mean_size": 3.0, "mean_absolute_difference_in_changes_between_members_as_percent_of_their_mean_size": 18.4}, "B2GP-PLYP-D3(BJ) against ωB97M-V": {"on_each_member's_sign": {"agree": 3, "disagree": 0}, "on_each_pair's_order": {"agree": 3, "disagree": 0}, "mean_difference": 0.36, "mean_absolute_difference_as_percent_of_the_mean_size": 5.5, "mean_absolute_difference_in_changes_between_members_as_percent_of_their_mean_size": 27.4}}}, {"quantity": "the adiabatic electron affinity, in eV", "methods_and_checks": ["Single points in PySCF, in a triple-zeta basis with diffuse functions (quadruple zeta for CCSD(T)), on ωB97X-D3(BJ) structures, with a shared spin–orbit shift and, unless the value is vertical, zero-point energy. A member may never have been made. Each ion has the lowest form that any start reached. Other isomers weren't searched for, and may lie lower. The check that follows covers only the members that are marked as within it. On 36 measured adiabatic electron affinities of transition metals' compounds (mostly oxides and carbonyls, with only two halides), ωB97M-V is off by a mean of 0.20 eV (9.8%), which passes the limit of 12% that was set beforehand, as do its trends."], "members": [{"member": "Ru(C6H6)2 (L = C6H6, benzene)", "note": "Ru(C6H6)2⁻ has 2 stretched or broken Ru–C bonds (3.11, 3.50 Å). So this value isn't comparable with an intact ion's. In ωB97M-V the anion lies above the neutral and a free electron, so it's at best metastable. In the reference determinant of B2GP-PLYP-D3(BJ), Ru(C6H6)2⁻ is a mixture of spins (⟨S²⟩ is 0.91, against 0.75 for a pure doublet), which makes B2GP-PLYP-D3(BJ) less sure.", "ωB97M-V": -0.23, "PBE0-D3(BJ)": 0.0, "r²SCAN-D4": 0.22, "B2GP-PLYP-D3(BJ)": 0.09}, {"member": "Ru(CO)2 (L = CO, carbonyl)", "ωB97M-V": 1.18, "PBE0-D3(BJ)": 1.37, "r²SCAN-D4": 1.5, "B2GP-PLYP-D3(BJ)": 1.38, "CCSD(T)": 1.32}, {"member": "Ru(PF3)2 (L = PF3, trifluorophosphine)", "note": "The methods disagree on the spin of Ru(PF3)2: the singlet is lower in r²SCAN-D4 and B2GP-PLYP-D3(BJ), by up to 0.31 eV. The relaxed Ru(PF3)2 is taken as the triplet in every method.", "ωB97M-V": 1.9, "PBE0-D3(BJ)": 1.91, "r²SCAN-D4": 1.96, "B2GP-PLYP-D3(BJ)": 2.2}], "agreement": {"margin": 0.05, "all methods": {"on_each_member's_sign": {"agree": 2, "disagree": 1}, "on_each_pair's_order": {"agree": 3, "disagree": 0}}, "PBE0-D3(BJ) against ωB97M-V": {"on_each_member's_sign": {"agree": 2, "disagree": 0, "too_close_to_tell": 1}, "on_each_pair's_order": {"agree": 3, "disagree": 0}, "mean_difference": 0.143, "mean_absolute_difference_as_percent_of_the_mean_size": 13.0, "mean_absolute_difference_in_changes_between_members_as_percent_of_their_mean_size": 10.3}, "r²SCAN-D4 against ωB97M-V": {"on_each_member's_sign": {"agree": 2, "disagree": 1}, "on_each_pair's_order": {"agree": 3, "disagree": 0}, "mean_difference": 0.277, "mean_absolute_difference_as_percent_of_the_mean_size": 25.1, "mean_absolute_difference_in_changes_between_members_as_percent_of_their_mean_size": 18.3}, "B2GP-PLYP-D3(BJ) against ωB97M-V": {"on_each_member's_sign": {"agree": 2, "disagree": 1}, "on_each_pair's_order": {"agree": 3, "disagree": 0}, "mean_difference": 0.273, "mean_absolute_difference_as_percent_of_the_mean_size": 24.8, "mean_absolute_difference_in_changes_between_members_as_percent_of_their_mean_size": 5.6}}}, {"quantity": "the peak of the total cross section for ionisation by electrons, in Å²", "methods_and_checks": ["The binary-encounter-Bethe (BEB) model, on PySCF's Hartree–Fock orbitals with its threshold moved to DFT's ionisation energy, or on G₀W₀'s levels from ωB97X-D3(BJ). Both have core potentials beyond Ne. On 1 measured peak cross section of a transition metal's compound, BEB on Hartree–Fock's levels is off by 0.30 Å² (2.0%), but that is too few to judge."], "members": [{"member": "Ru(C6H6)2 (L = C6H6, benzene)", "BEB on Hartree–Fock's levels": 32.4, "BEB on G₀W₀'s levels": 38.3}, {"member": "Ru(CO)2 (L = CO, carbonyl)", "BEB on Hartree–Fock's levels": 11.6, "BEB on G₀W₀'s levels": 13.5}, {"member": "Ru(PF3)2 (L = PF3, trifluorophosphine)", "note": "The methods disagree on the spin of Ru(PF3)2: the singlet is lower in r²SCAN-D4 and B2GP-PLYP-D3(BJ), by up to 0.31 eV. The relaxed Ru(PF3)2 is taken as the triplet in every method.", "BEB on Hartree–Fock's levels": 15.4, "BEB on G₀W₀'s levels": 18.7}], "agreement": {"BEB on G₀W₀'s levels against BEB on Hartree–Fock's levels": {"on_each_member's_sign": {"agree": 3, "disagree": 0}, "on_each_pair's_order": {"agree": 3, "disagree": 0}, "mean_difference": 3.7, "mean_absolute_difference_as_percent_of_the_mean_size": 18.7, "mean_absolute_difference_in_changes_between_members_as_percent_of_their_mean_size": 19.2}}}, {"quantity": "the mean static electronic polarisability, in Å³", "methods_and_checks": ["ωB97M-V without its VV10 term, in PySCF, with all electrons in x2c-TZVPPall and diffuse functions. The polarisability is the electronic part alone, from the dipole in small static fields. The check that follows covers only the members that are marked as within it. On 16 measured polarisabilities (of hydrides, halides, three metallocenes and OsO4), ωB97M-V is off by a mean of 0.31 Å³ (3.6%), which passes the limit of 6% that was set beforehand, as do its trends."], "members": [{"member": "Ru(C6H6)2 (L = C6H6, benzene)", "ωB97M-V": 23.7}, {"member": "Ru(CO)2 (L = CO, carbonyl)", "ωB97M-V": 10.3}, {"member": "Ru(PF3)2 (L = PF3, trifluorophosphine)", "note": "The methods disagree on the spin of Ru(PF3)2: the singlet is lower in r²SCAN-D4 and B2GP-PLYP-D3(BJ), by up to 0.31 eV. The relaxed Ru(PF3)2 is taken as the triplet in every method.", "ωB97M-V": 12.7}]}]}